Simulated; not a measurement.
{"formula": "In2SiTe", "space_group": "I-42d", "property": "Raman spectrum", "method": {"name": "harmonic modes at Γ, from force constants by displacements in r²SCAN+rVV10, and Born charges and Raman tensors by perturbation theory in r²SCAN, with Placzek's formula for a powder's areas at 532 nm and 300 K, off resonance", "program": "The DFT code, with our own scripts for the modes, their symmetries and their areas", "known_error": "In our tests on 40 insulators, half of 110 measured Raman lines were met within 1.4%, and nine in ten within 7%; the line of largest area was the one that is measured strongest in 8 of 10 crystals (whose spectra we took from memory), and no efficiency was set against a measured one."}, "notes": ["Strongest means of largest area. Widths aren't calculated, and a narrow line may stand taller.", "Only a few kinds of bond are examined in naming a mode's motion, so it may also stretch others.", "Stability away from Γ wasn't calculated.", "The values leave out spin–orbit coupling.", "The remaining notes are on the crystal's structure and ground state.", "Without spin–orbit coupling, a narrow gap in r²SCAN+rVV10 of a compound of Sb, Te, Hg or Tl can be too wide as well as too narrow.", "With spin–orbit coupling a gap in r²SCAN+rVV10 is usually too narrow, so it needn't be nearer the real one than the gap without."], "caution": "Some of these results are doubtful; see the notes after them.", "structure": {"cell": {"a": 6.312, "c": 12.643}, "sites": [["In", "8d", 0.2011, 0.25, 0.125], ["Si", "4a", 0, 0, 0], ["Te", "4b", 0, 0, 0.5]], "relaxed_in": "r²SCAN+rVV10", "starting_structure": "a calculated one from the Alexandria database"}, "values": {"lines_allowed_by_symmetry": 13, "strongest_line_cm-1": 130, "strongest_line_percent_of_area": 33, "strongest_line_efficiency_1e-9_per_cm_per_sr": 3400, "total_efficiency_1e-9_per_cm_per_sr": 10000, "lines": [{"frequency_cm-1": 42, "symmetry": "E", "area_percent_of_strongest": null, "kinetic_energy_and_motion": "In 70%, Te 28%"}, {"frequency_cm-1": 68, "symmetry": "E", "area_percent_of_strongest": "<1", "kinetic_energy_and_motion": "In 85%"}, {"frequency_cm-1": 69, "symmetry": "B1", "area_percent_of_strongest": 20, "kinetic_energy_and_motion": "In 67%, Te 30%"}, {"frequency_cm-1": 77, "symmetry": "B2", "area_percent_of_strongest": 16, "kinetic_energy_and_motion": "In 77%"}, {"frequency_cm-1": 126, "symmetry": "B1", "area_percent_of_strongest": "<1", "kinetic_energy_and_motion": "Te 70%, In 29%"}, {"frequency_cm-1": 127, "symmetry": "B2", "area_percent_of_strongest": 6, "kinetic_energy_and_motion": "Te 53%, In 47%"}, {"frequency_cm-1": 128, "symmetry": "E", "area_percent_of_strongest": 4, "kinetic_energy_and_motion": "Te 70%, In 27%"}, {"frequency_cm-1": 130, "symmetry": "A1", "area_percent_of_strongest": 100, "kinetic_energy_and_motion": "In 100%"}, {"frequency_cm-1": 135, "symmetry": "E", "area_percent_of_strongest": 7, "kinetic_energy_and_motion": "Te 66%, In 33%"}, {"frequency_cm-1": 303, "symmetry": "E", "area_percent_of_strongest": 67, "kinetic_energy_and_motion": "Si 92%; stretches In–Si"}, {"frequency_cm-1": 342, "symmetry": "E", "area_percent_of_strongest": 41, "kinetic_energy_and_motion": "Si 83%, In 17%; stretches In–Si"}, {"frequency_cm-1": 343, "symmetry": "B1", "area_percent_of_strongest": 4, "kinetic_energy_and_motion": "Si 95%; stretches In–Si"}, {"frequency_cm-1": 361, "symmetry": "B2", "area_percent_of_strongest": 41, "kinetic_energy_and_motion": "Si 83%, In 17%; stretches In–Si"}], "optical_modes_by_where_symmetry_allows_them": {"Raman": "A1 + 3B1", "Raman and infrared": "3B2 + 6E", "neither Raman nor infrared": "2A2"}, "mean_electronic_permittivity": 11.84}, "ground_state": {"method": "r²SCAN+rVV10", "program": "dft", "energy_above_hull_meV_per_atom": 81, "magnetic_order": "none"}, "notes_on_the_results": {"notes": ["Its lines under 50 cm⁻¹ aren't counted among the strongest, in the shares or in the efficiencies. They lie close to the laser's own line, and their areas go nearly as the inverse square of an unsure frequency. As calculated, and in percent of the strongest line above 50 cm⁻¹, the area is under 1 at 42 cm⁻¹.", "The line at 303 cm⁻¹ is 67% as strong as the strongest, so the calculation's error could make them change places.", "In the vibration at 130 cm⁻¹, with the largest move of an atom taken as 0.1 Å, the first-order changes of length include +0.05 Å for In–Si (2.57 Å long) and −0.06 Å for In–Te (2.92 Å long).", "With a least direct gap of only 0.84 eV in r²SCAN+rVV10, the Raman strengths are rough, and in our test a gap of 1.2 eV gave ZnO the wrong strongest line. They grow fast as a gap narrows, so any error in the gap shows in them, and a laser of 2.33 eV that is near the real gap, or above it, gives other strengths, by resonance.", "Polar modes are given at their transverse frequencies, with only the Raman area that is scattered within about 15 cm⁻¹ of those. Their longitudinal and oblique waves scatter at other frequencies, up to 367 cm⁻¹, and are left out of the lines, the total and the shares."]}, "run_times": {"this_property": ["r²SCAN+rVV10 finite-difference Γ-point phonons with their ground state (8 atoms, 5×5×5 k-mesh): 45 s on 16 vCPUs (AMD EPYC).", "r²SCAN DFPT permittivity and Born charges with their ground state (8 atoms, 5×5×5 k-mesh, 7×7×7 k-mesh for the density and further k-points of its own for the field's response): 91 s on 16 vCPUs (AMD EPYC).", "r²SCAN DFPT Raman tensors and χ⁽²⁾ with their ground state (8 atoms, 4×4×4 k-mesh, 7×7×7 k-mesh for the density and further k-points of its own for the field's response): 9.2 min on 16 vCPUs (AMD EPYC).", "Together these used 3.1 vCPU-hours."]}}